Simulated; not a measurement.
{"formula": "V5Ga2C3", "space_group": "R-3m", "property": "optical response and colour of a metal", "method": {"name": "r²SCAN", "program": "dft", "known_error": "In our tests on 21 metals, its reflectance near 633 nm missed the measured one by 4 percentage points in the median, but by 19 to 28 in copper, TiN and AuAl₂, and in an earlier test by 38 in VN."}, "notes": ["The spectrum is that of independent particles, without local fields or spin–orbit coupling. The free electrons' damping isn't calculated, but taken as 0.1 eV. The transitions between bands are smeared by 0.1 eV, and their lifetimes, which would smooth peaks and dips, are left out.", "A reflectance is a flat surface's at normal incidence, and the colour is that of its mirror reflection in daylight. They and ε are means over polarisations. The film is free-standing and has that mean ε, and the sunlight is AM1.5G. The sphere is far smaller than the wavelength, and a value for a range is a mean over photon energy. The dip is the lowest clear local minimum from 390 to 750 nm, and its place is only rough.", "The lowest plasmon is taken as the first energy at which ε₁ rises through zero with an ε₂ under 2, or under 5 if that zero is sharp. The strongest peak of energy loss can lie far higher. Over 8 eV ε₁ often grazes zero, so the plasmon can be many eV wide, and another zero could have counted. Its energy hasn't been tested against measurement."], "structure": {"cell": {"a": 2.919, "c": 45.544}, "sites": [["V", "3a", 0, 0, 0], ["V", "6c", 0, 0, 0.1908], ["V", "6c", 0, 0, 0.2831], ["Ga", "6c", 0, 0, 0.0965], ["C", "3b", 0, 0, 0.5], ["C", "6c", 0, 0, 0.3604]], "relaxed_in": "r²SCAN", "starting_structure": "a calculated one, made by putting other elements into a structure from the Materials Project or the Crystallography Open Database and relaxing it with the learned potential PET-OMat"}, "values": {"unscreened_plasma_energy_of_free_electrons_eV": 3.54, "least_unscreened_plasma_energy_over_polarisations_eV": 1.54, "polarisation_of_plasmon_and_onset": "across c", "lowest_plasmon_eV": 13.56, "interband_onset_eV": null, "reflectance_percent": {"450 nm": 49, "550 nm": 48, "633 nm": 49, "650 nm": 49}, "permittivity_at_633_nm": {"ε1": 6.5, "ε2": 19}, "dip_in_reflectance": {"wavelength_nm": 580, "reflectance_percent": 48}, "interband_ε2": {"0.5 eV": 53, "0.75 eV": 29, "1 eV": 26, "1.25 eV": 25, "1.5 eV": 25, "2 eV": 18, "3 eV": 20, "5 eV": 14}, "colour_CIELAB": {"L*": 75, "a*": 0, "b*": -1, "C*": 1}, "sunlight_absorbed_by_an_opaque_piece_percent": 46, "daylight_through_a_10_nm_film_percent": 23, "width_of_hyperbolic_range_eV": 0.0, "absorption_of_a_small_sphere_in_water_um2_per_um3": {"400 to 700 nm": 11, "700 to 1350 nm": 5.2}, "mean_interband_ε2_from_800_to_2500_nm": 30}, "ground_state": {"method": "r²SCAN", "program": "dft", "energy_above_hull_meV_per_atom": 0, "magnetic_order": "none"}, "notes_on_the_results": {"notes": ["The DFT code found the electrons' ground state again for the spectrum, with its own PAW datasets, at the structure that an earlier build had relaxed. The spectrum's ε₁ includes, at each photon energy, the part from the empty bands above those that are summed, and from the atoms' cores where their datasets allow that.", "The free electrons' plasma energy is 3.54 eV (4.2 across c and 1.5 along c). The plasmon is given for light polarised across c, where the crystal conducts best. That polarisation's ε₁ first rises through zero at 1.16 eV, but with an ε₂ of 21 that is too damped to count as a plasmon. The lowest zero that is sharp, or has little loss, is the plasmon at 13.56 eV.", "Up to 8 eV, the mean ε₂ of the transitions between bands has a local peak of 16 at 5.3 eV. For light polarised across c, the ε₂ of the transitions between bands is already over 1 at 0.3 eV, the lowest energy that is looked at, so no onset is given. A clear window, in which it stays under 1 just above the plasmon, is looked for only where the plasmon lies under 5 eV.", "At 633 nm, depending on the polarisation, it reflects 47% across c and 52% along c, a contrast of 4 points by the unrounded values.", "The absorption of a small sphere of it in water has no strong, clear peak between 0.5 and 5 eV, but rises to 35 μm² per μm³ by 5 eV. The sphere's plasmon needs ε₁ near −3.5 and a small ε₂.", "From 0.3 eV, the lowest energy that is looked at, to 1.15 eV, ε₁ is negative for one polarisation and positive for another, and that is the widest of several such stretches. But to count as hyperbolic it has to be larger in size than ε₂ in both, and no such range is 0.05 eV wide. Within that stretch it comes nearest at 0.78 eV, where ε is −16 + 32i across c and 14 + 27i along c."]}, "run_times": {"this_property": ["r²SCAN single point with independent-particle optics (10 atoms, 625 k-points, 65 empty bands, k·p interpolation between the k-points): 34 s on 16 vCPUs (Intel Xeon)."]}}